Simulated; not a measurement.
{"formula": "Ge2TeSe", "space_group": "R3m", "property": "band gap under pressure", "method": {"name": "r²SCAN+rVV10, from cells of slightly less and more volume with the shape and atoms relaxed, at 0 K", "program": "dft", "known_error": "In our tests of r²SCAN on nine mostly stiff crystals without moments, the gap's dE/d ln V was on average 1.0 eV from the measured one and its dE/dP 7 meV per GPa, though a soft crystal's error per GPa can be many times that."}, "notes": ["Its molecules, chains or layers are only weakly bound to one another, so the modulus, and any slope per GPa, is rough.", "The remaining notes are on the crystal's structure and ground state.", "With spin–orbit coupling a gap in r²SCAN+rVV10 is usually too narrow, so it needn't be nearer the real one than the gap without."], "caution": "Some of these results are doubtful; see the notes after them.", "structure": {"cell": {"a": 3.941, "c": 23.933}, "sites": [["Ge", "3a", 0, 0, 0], ["Ge", "3a", 0, 0, 0.17], ["Te", "3a", 0, 0, 0.5681], ["Se", "3a", 0, 0, 0.3864]], "relaxed_in": "r²SCAN+rVV10", "starting_structure": "a calculated one from the Alexandria database"}, "values": {"gap_slope_with_pressure_meV_per_GPa": -87.8, "gap_slope_with_log_volume_eV": 2.31, "least_direct_gap_slope_with_log_volume_eV": 1.7, "hydrostatic_bulk_modulus_GPa": 26.3}, "measured": ["Measured on Ge2TeSe (alloy, R3m): bulk modulus 43 GPa (synchrotron powder XRD in a diamond anvil cell)."], "ground_state": {"method": "r²SCAN+rVV10", "program": "dft", "energy_above_hull_meV_per_atom": 85, "band_gap_eV": 0.26, "band_gap_with_spin_orbit_eV": 0.12, "magnetic_order": "none"}, "notes_on_the_results": {"notes": ["With 1% less and more volume (steps of 0.01 in ln V), and the shape and atoms relaxed, the pressure changes by +0.28 and −0.25 GPa, which is a bulk modulus of 26.3 GPa. Each 1% of volume changes a by 0.12% and c by 0.77%.", "The r²SCAN+rVV10 gap changes by −23 meV when squeezed and by +24 meV when stretched, so dE/d ln V is 2.31 eV and dE/dP is −87.8 meV per GPa.", "The least direct gap changes by −17 meV when squeezed and by +17 meV when stretched, so its dE/d ln V is 1.70 eV and its dE/dP is −64.4 meV per GPa.", "Spin–orbit coupling more than halves the gap in r²SCAN+rVV10, so these values, which leave it out, may be far off.", "The remaining notes are on the crystal's structure and ground state.", "Another structure of this formula, one from the Materials Project in space group R-3m, whose strongest bonds, judged by their lengths, form a three-dimensional network, lies 11 meV per atom below the crystal.", "In r²SCAN+rVV10, a gap as narrow as this crystal's is often half the real one, or less."]}, "run_times": {"this_property": ["r²SCAN+rVV10 relaxation in a fixed cell, 7 runs (4 atoms, 432 k-points): from 8 s (1 step) to 22 s (5 steps) on 4 vCPUs (AMD EPYC), summing to 89 s.", "r²SCAN+rVV10 single point with band energies, 3 runs (4 atoms, 256 k-points, bands at 155 k-points): 12 to 14 s each on 4 vCPUs (AMD EPYC), summing to 39 s.", "Together these used 8.5 vCPU-minutes."]}}